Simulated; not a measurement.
{"fragment": "Ru(CH3C(CH2)C(CH2)CH2)(CO)3", "formula": "RuC9H9O3", "face": "CsCl-type RuSi(110)", "about": "Part of a network of reactions for the thermal atomic layer deposition of RuSi on itself. The slab was cut from the crystal at rev-vdW-DF2's lattice (a = 2.931 Å), and is 6.3 Å thick, with its lowest 50% of atoms held and Ru and Si outermost. In rev-vdW-DF2 it had the lowest surface energy of 8 endings of 5 low-index faces that aren't polar, each in its smallest cell, at chemical potentials midway between those of the film's equilibria with its two neighbouring solids. In rev-vdW-DF2's tests of this slab with Cl, CO and an adatom, a finer k-mesh than the energies' moved an energy of adsorption by up to 0.03 eV (1.5%), a wider cell (where the site was the same) by 0.02 eV (1.1%), and more held layers by 0.04 eV (2.2%), where the percentages are of those energies' mean size. The film is taken to be this form of the crystal, though it may grow in another, or be amorphous.", "method": "Plane-wave PAW DFT. rev-vdW-DF2 made the structures and vibrations, from starts that learned potentials proposed, and r²SCAN+rVV10, optB88-vdW and RPBE are single points on those structures. optB88-vdW is close kin to rev-vdW-DF2, so their agreement shows little, and RPBE has no dispersion, so it binds large fragments too weakly. A star marks what is adsorbed. Each fragment is alone in its cell on a clean face, where a film that grows is crowded and rough. Energies are electronic, with no zero-point energy unless they say so. The slab is Ru56Si56, with its lowest 56 atoms held, in a cell of 1.70 nm² by 25 Å, with a dipole correction. Its k-mesh is 2×2 shifted for structures and 3×3 for energies, which are extrapolated from a Gaussian smearing of 0.2 eV. Each energy had a search for lower electronic states. rev-vdW-DF2's also tested for a magnet, and the other methods have spin only where it found one. Free molecules and solids were relaxed in rev-vdW-DF2 too, in cells and meshes of their own, and each method has one cutoff for them and the slab. Atoms count as bonded within 1.22 times the sum of their covalent radii plus 0.1 Å, and hollows of different stacking aren't told apart. Wavenumbers are with the slab held still, so by the reduced mass the stretch of a bond to one of its atoms is too low, by up to about half where that atom is much the lighter.", "search": "The learned potential PET-MAD relaxed 112 starts, which were made by docking it at random sites. It then tried 96 changes to the lowest. Another learned potential relaxed 144 more starts. DFT relaxed 3 of the proposed structures.", "known_errors": ["Against 9 binding energies of H, O and small molecules on Ru, Rh and Ir, derived from measurements, the mean absolute error was 0.33 eV (29% of the mean size) in rev-vdW-DF2, 0.49 (43%) in r²SCAN+rVV10, 0.33 (29%) in optB88-vdW and 0.29 (25%) in RPBE. In rev-vdW-DF2, all of them were too strong. RPBE's error is mostly that of NH₃ and two alkanes, which it binds too weakly or not at all. In rev-vdW-DF2, 7 differences between them of over 0.2 eV (0.61 on average) were 25% off, and 100% had the right sign. So rev-vdW-DF2 missed our pass mark (0.2 eV and 25%, with differences under 50% off and 85% right in sign). Trends between faces are barely tested. No measured case had a halogen, a precursor or a large ligand, or was on Mo or a compound.", "In all 26 whole reactions that were checked against tabulated enthalpies (of metal halides, carbonyls and RuO₄), all four methods put the way from the gaseous precursor to the film too far uphill, by a mean 1.6 to 1.9 eV a molecule (47% to 57% of the mean size). Their spread doesn't show this error, and how it's shared among the steps is unknown.", "A random 75 early fragments were searched again, about three times as hard and from another seed. In rev-vdW-DF2 that found a state over 0.1 eV lower (3% of a mean formation energy) in 6 of them, by at most 0.8 eV. The larger ones among them had had about 50 to 65 starts on PET-MAD, where later ones have 112."], "first_starts_that_became_something_else_on_PET-MAD": {"Ru(CH3C(CH2)C(CH2)CH2)(CO)2* + CO*": 38, "Ru(CH3C(CH2)C(CH2)CH2CO)(CO)2*": 2, "Ru(CH3C(CH2)C(CH2)CH2)(OCCO)(CO)*": 2, "Ru(CO)3* + CH3C(CH2)C(CH2)CH2*": 1, "others": 1}, "formation_energy_eV": {"reaction": "Ru(solid) + 9 CH4(g) + 3 H2O(g) → Ru(CH3C(CH2)C(CH2)CH2)(CO)3* + 16.5 H2(g)", "rev-vdW-DF2": 9.48, "r²SCAN+rVV10": 10.76, "optB88-vdW": 9.26, "RPBE": 13.1, "range": "3.84 eV, 36% of their mean size (1.50 eV without RPBE)", "signs": "agree"}, "in_rev-vdW-DF2": {"bonded": "Ru to 2 Ru and 2 Si; C to 1 Ru (×5)", "bonds_to_the_slab_Å": {"Ru1–Si(s)": [2.43, 2.48], "Ru1–Ru(s)": [2.87, 2.88], "C2–Ru(s)": [2.22], "C9–Ru(s)": [2.45], "C10–Ru(s)": [2.25], "C17–Ru(s)": [2.08], "C21–Ru(s)": [2.17]}, "own_bonds_Å": {"Ru1–C5": 2.49, "C2–C5": 1.51, "Ru1–C6": 2.28, "C5–C6": 1.41, "C5–C9": 1.52, "C9–C10": 1.41, "C9–C13": 1.53, "Ru1–C17": 2.12, "C17–O18": 1.18, "Ru1–C19": 1.92, "C19–O20": 1.15, "Ru1–C21": 2.03, "C21–O22": 1.18}, "bader_charge_e": -0.84, "bader_charges_e": {"Ru1": 0.33, "C2": -0.17, "C5": -0.08, "C6": -0.11, "C9": -0.09, "C10": -0.12, "C13": 0.01, "C17": 0.77, "O18": -1.11, "C19": 0.95, "O20": -1.11, "C21": 0.76, "O22": -1.11}, "work_function_eV": {"clean": 5.13, "with_it": 4.95}, "d_band_centre_of_the_bonded_atoms_when_clean_eV": -1.32, "largest_move_of_a_slab_atom_Å": 0.18, "wavenumbers_cm-1": "56 58 87 89 106 110 132 135 164 172 192 205 217 253 273 290 316 356 360 372 385 404 426 434 440 455 473 499 503 524 525 576 641 700 743 793 883 920 925 927 981 1001 1012 1048 1143 1193 1302 1324 1348 1395 1420 1438 1455 1466 1789 1815 1995 2906 2966 2973 3010 3029 3045 3051 3116 3179", "poses_and_their_eV_above_it_on_the_structures_mesh": [["Ru to 2 Ru and 2 Si; C to 1 Ru (×5)", 0.0], ["Ru to 2 Ru and 1 Si; C to 1 Ru (×6)", 0.49], ["Ru to 2 Ru and 2 Si; C to 1 Ru (×2)", 0.51]], "structure_Å": "Ru1 0.00 0.00 1.86; C2 1.54 2.91 2.06; H3 2.29 3.61 2.43; H4 0.57 3.22 2.49; C5 1.88 1.51 2.49; C6 1.20 0.91 3.57; H7 1.67 0.10 4.13; H8 0.47 1.51 4.14; C9 3.31 1.05 2.23; C10 3.73 -0.29 2.22; H11 4.75 -0.50 2.57; H12 3.03 -1.09 2.43; C13 4.33 2.04 2.79; H14 4.22 3.08 2.46; H15 4.23 2.03 3.89; H16 5.36 1.72 2.54; C17 -1.25 1.70 2.04; O18 -1.76 2.28 2.93; C19 -1.29 -0.79 3.05; O20 -2.06 -1.26 3.77; C21 0.99 -1.76 2.09; O22 1.25 -2.57 2.90; Si(s) -1.26 -0.88 -0.02; Si(s) 1.27 0.92 -0.06; Ru(s) 1.26 -1.71 -0.07; Ru(s) -1.20 1.79 -0.04; Ru(s) 1.30 3.44 -0.08; Ru(s) 3.69 0.10 0.01"}, "run_times": ["a search for a fragment's poses with the learned potential PET-MAD (134 atoms): 1,316 s on 16 vCPUs (AMD EPYC).", "relaxations with a learned potential, and not DFT (134 atoms): 49 s on one shared H100.", "rev-vdW-DF2 relaxation of a slab, 4 runs (112 to 134 atoms): 51 to 1,143 s each on 16 vCPUs (AMD EPYC, Intel Xeon).", "rev-vdW-DF2 single point on a slab, with a search for lower electronic states, 3 runs (112 to 134 atoms): 32 to 483 s each on 16 vCPUs (AMD EPYC).", "r²SCAN+rVV10 single point on a slab, with a search for lower electronic states, 2 runs (112 to 134 atoms): 232 to 300 s each on 16 vCPUs (AMD EPYC).", "optB88-vdW single point on a slab, with a search for lower electronic states, 2 runs (112 to 134 atoms): 64 to 92 s each on 16 vCPUs (AMD EPYC).", "RPBE single point on a slab, with a search for lower electronic states, 2 runs (112 to 134 atoms): 51 to 133 s each on 16 vCPUs (AMD EPYC, Intel Xeon).", "rev-vdW-DF2 force constants of an adsorbate by finite differences in the DFT code, 4 runs (134 atoms): 874 to 1,773 s each on 16 vCPUs (AMD EPYC, Intel Xeon)."]}